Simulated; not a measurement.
{"formula": "Tl3TiCl7", "space_group": "Cm", "property": "effective masses", "method": {"name": "r²SCAN+rVV10 without spin–orbit coupling or phonons, as the bare bands' conductivity masses, averaged over each edge's carriers at 300 K", "program": "The DFT code and BoltzTraP2 26.3.1"}, "notes": ["A carrier's mass is the harmonic mean over directions.", "The distance to the next band is the least at one k-point, among the states within 0.1 eV of the edge.", "Coordinates of k are in the reciprocal axes of the conventional cell.", "The remaining notes are on the crystal's structure and ground state.", "The gap of a halide in r²SCAN+rVV10 is typically 25 to 35% too narrow, by our tests."], "caution": "Some of these results are doubtful; see the notes after them.", "values": {"electron_mass_mₑ": 4.8, "electron_masses_by_direction_mₑ": {"at 19° from c": 4.0, "along b": 4.6, "at 19° from the normal to the bc plane": 6.3}, "electron_density_of_states_mass_mₑ": 7.5, "effective_density_of_conduction_states_at_300_K_per_cm3": 5.2e+20, "conduction_bottom_at": "Γ", "distance_to_the_next_conduction_band_eV": 0.0, "hole_mass_mₑ": 1.7, "hole_masses_by_direction_mₑ": {"along c": 0.73, "along b": 3.4, "normal to the bc plane": 15}, "hole_density_of_states_mass_mₑ": 3.9, "effective_density_of_valence_states_at_300_K_per_cm3": 2e+20, "valence_top_at": "near k = (0.66, 0, −0.01)", "distance_to_the_next_valence_band_eV": 0.3}, "structure": {"cell": {"a": 9.54, "b": 9.788, "c": 7.323, "beta": 112.78}, "sites": [["Tl", "2a", 0, 0, 0], ["Tl", "4b", 0.0285, 0.2554, 0.4421], ["Ti", "2a", 0.518, 0, -0.0669], ["Cl", "2a", 0.3756, 0, 0.1293], ["Cl", "2a", 0.6595, 0, 0.7264], ["Cl", "2a", 0.9864, 0, 0.6165], ["Cl", "4b", 0.1834, 0.3295, 0.1264], ["Cl", "4b", 0.3643, 0.1725, 0.7322]], "relaxed_in": "r²SCAN+rVV10", "starting_structure": "a calculated one from the Alexandria database"}, "ground_state": {"method": "r²SCAN+rVV10", "program": "dft", "energy_above_hull_meV_per_atom": 71, "magnetic_order": "none"}, "notes_on_the_results": {"notes": ["The remaining notes are on the crystal's structure and ground state.", "The crystal's relaxation moved far from the starting structure.", "The crystal's strongest bonds, judged by their lengths, formed layers before its relaxation, and now form a three-dimensional network."], "on_the_method": {"known_error": "We have no test on bands as narrow as its electrons', whose masses depend strongly on the functional, and whose real carriers often hop as small polarons, while in our tests the holes' masses of nine semiconductors were 13% off HSE06's."}}, "run_times": {"this_property": ["r²SCAN+rVV10 single point with band energies, 5 runs (11 atoms, 36 k-points): from 14 s (bands at 54 k-points) to 63 s (bands at 320 k-points) on 16 vCPUs (Intel Xeon), summing to 2.6 min.", "r²SCAN+rVV10 single point with band energies (11 atoms, 36 k-points, bands at 1 k-point): 13 s on 4 vCPUs (Intel Xeon).", "BoltzTraP2, band interpolation and Boltzmann transport (11 atoms, 5 bands, 571 irreducible k-points): 10 s on 4 vCPUs (AMD EPYC).", "Together these used 44 vCPU-minutes."]}}